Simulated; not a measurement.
{"title": "The resistivity that dilute Mg adds to W", "method": "Plane-wave PAW DFT in our DFT code, at 570 eV with a Fermi–Dirac smearing of 0.1 eV. In a small cell of 64 sites, r²SCAN relaxed each defect from one or more shaken starts with no symmetry, and the lowest end was searched for lower electronic and magnetic states in each functional but LAK, which is run without spin, and only where r²SCAN finds no moment. A moment that gains under 0.01 eV is dropped. That form, and up to two within 0.2 eV of it, were then relaxed with their symmetry held in a large cell of 216 sites at the crystal's own lattice, which chose between them. The resistivity is that of a lone defect in the infinite metal, to all orders in the large cell's self-consistent potential (on 4×4×4 k-points), and is averaged over its equivalent sites and orientations. One at.% is one defect for each 100 of the crystal's atoms. PBEsol, RPBE and LAK take the same structure, scaled to their own volume of the crystal. It's the cold, dilute limit, with no phonons, clusters or Kondo effect, and with no spin–orbit coupling unless that is named.", "our tests": "In our r²SCAN tests on about ten symmetric defects in six good metals, a denser mesh or a smearing of 0.04 eV changed the resistivity by at most 2%, and a cell of half the size by at most 4% (or 5% for one very weak scatterer). On 28 impurities' places, about twice as many fresh starts of the same kinds found nothing lower by more than about 0.01 eV, but other kinds of start often did. The functionals' spread is no bound on the error. Where H, B, C, N, O, F, P, S, Cl or Ar stands for a host atom, it was also searched from farther off that site. That found a lower form or pair at about one site in five, as their records say. Other guests had that search only in a few roomy hosts. About 600 of the searched sites also had a wider search in VASP, which led to a still lower form or pair at about 4% of them, so some of the rest probably have one too.", "lab check": "This method passed its lab check on elemental metals. The main method differed from the measured residual resistivities of 67 solutes and vacancies, in 12 elemental metals, by 30% on average, where our limit for passing is 35%. The 6 vacancies were off by a factor of 1.6 on average (5 too high), and the 12 solutes in cobalt by a factor of 1.6 on average (11 too low). The worst was a magnetic solute, too low by a factor of 4.9 in r²SCAN, but within a quarter in three other functionals. The main method differed from 6 less certain values, among them Ru's only two, by a factor of 2.3 on average. We found no measurement for Rh, Ir or a compound.", "host": {"formula": "W", "structure": "bcc", "space group": "Im-3m (229)", "a, b and c in r²SCAN, Å": [3.169, 3.169, 3.169]}, "defects": [{"defect": "Mg on the W site", "the added resistivity in the dilute limit, in µΩ·cm per at.%, as a mean over directions": {"r²SCAN": 6.39, "PBEsol": 5.26, "RPBE": 5.9, "LAK": 12.5}, "the methods' range, as % of their mean": 96, "that resistivity from the small cell, in r²SCAN": {"relaxed": 6.58, "with the host's atoms left on their sites": 6.23, "relaxed, with spin–orbit coupling": 9.87}, "the relaxed defect, in r²SCAN": {"nearest atoms' distances from it, Å (and those of their sites in the perfect crystal)": ["8 W at 2.79 (2.74)", "6 W at 3.14 (3.17)"], "largest move of a host atom, Å": 0.04, "swelling of the crystal at a fixed number of sites, Å³, from the stress": 0.3, "Bader charge, e": 1.59}, "search": {"starts": 1}, "doubts": ["Some of these results are doubtful; see the notes after them."], "notes_on_the_results": {"doubts": ["Spin–orbit coupling, which these values lack, raises the small cell's by 50%."]}}], "series": ["The resistivity of Mg in place of an atom in conductors for wiring", "The resistivity of foreign atoms on the W site of W"], "structures, in r²SCAN": {"crystal": {"primitive vectors, Å": [[-1.5845, 1.5845, 1.5845], [1.5845, -1.5845, 1.5845], [1.5845, 1.5845, -1.5845]], "atoms, Å": ["W 0 0 0"], "supercell, in primitive vectors": [[6, 0, 0], [0, 6, 0], [0, 0, 6]]}, "Mg on the W site": {"place in the crystal, Å": [0.0, 0.0, 0.0], "nearest atoms, from there": ["Mg 0 0 0", "W 1.608 1.608 -1.608", "W -1.608 -1.608 1.608", "W 1.608 -1.608 1.608", "W -1.608 1.608 -1.608", "W -1.608 1.608 1.608", "W 1.608 1.608 1.608", "W 1.608 -1.608 -1.608", "W -1.608 -1.608 -1.608", "W 3.137 0 0", "W -3.137 0 0", "W 0 3.137 0", "W 0 0 3.137", "W 0 -3.137 0", "W 0 0 -3.137", "W 0 -3.173 3.173", "W 0 3.173 -3.173", "W -3.173 0 3.173", "W 3.173 3.173 0", "W 3.173 0 3.173", "W -3.173 3.173 0", "W 0 3.173 3.173", "W 0 -3.173 -3.173", "W 3.173 0 -3.173", "W 3.173 -3.173 0", "W -3.173 0 -3.173", "W -3.173 -3.173 0"]}}, "run_times": ["r²SCAN relaxation of the perfect crystal in our DFT code (1 atoms): 5 s on 8 vCPUs (AMD EPYC).", "r²SCAN relaxations from several starts, without symmetry, in our DFT code (64 atoms): 882 s on 16 vCPUs (Intel Xeon 6975P-C).", "r²SCAN search for lower electronic states in our DFT code (64 atoms): 1,194 s on 16 vCPUs (Intel Xeon 6975P-C).", "PBEsol stresses of the perfect crystal, for its volume, in our DFT code (1 atoms): 7 s on 8 vCPUs (AMD EPYC).", "PBEsol search for lower electronic states in our DFT code (64 atoms): 253 s on 16 vCPUs (Intel Xeon 6975P-C).", "RPBE stresses of the perfect crystal, for its volume, in our DFT code (1 atoms): 7 s on 8 vCPUs (AMD EPYC).", "RPBE search for lower electronic states in our DFT code (64 atoms): 212 s on 16 vCPUs (Intel Xeon 6975P-C).", "r²SCAN relaxation in our DFT code (216 atoms): 257 s on 16 vCPUs (Intel Xeon 6975P-C).", "r²SCAN residual resistivity in our DFT code, 3 runs (64 to 216 atoms): 60 to 543 s each on 16 vCPUs (Intel Xeon 6975P-C).", "PBEsol residual resistivity in our DFT code (216 atoms): 620 s on 16 vCPUs (AMD EPYC 9755).", "RPBE residual resistivity in our DFT code, in which at least one calculation stopped for want of memory: 252 s on 16 vCPUs (AMD EPYC 9R45).", "RPBE residual resistivity in our DFT code (216 atoms): 29 s on one H100.", "LAK stresses of the perfect crystal, for its volume, in our DFT code (1 atoms): 7 s on 8 vCPUs (AMD EPYC).", "LAK residual resistivity in our DFT code, in which at least one calculation stopped for want of memory: 781 s on 16 vCPUs (AMD EPYC 9755).", "LAK residual resistivity in our DFT code (216 atoms): 26 s on one H100.", "r²SCAN+SOC residual resistivity in our DFT code (64 atoms): 576 s on 16 vCPUs (AMD EPYC 9755).", "r²SCAN single point on the perfect supercell in our DFT code, 2 runs (64 to 216 atoms): 17 to 57 s each on 16 vCPUs (AMD EPYC).", "PBEsol single point on the perfect supercell in our DFT code (216 atoms): 54 s on 16 vCPUs (AMD EPYC).", "RPBE single point on the perfect supercell in our DFT code (216 atoms): 72 s on 16 vCPUs (AMD EPYC).", "r²SCAN stresses of the perfect crystal, for its volume, in our DFT code (1 atoms): 6 s on 8 vCPUs (AMD EPYC)."]}